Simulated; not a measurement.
{"formula": "Cu2MgSiSe2S2", "space_group": "Fmm2", "property": "surface energy and band edges", "of": {"face": "(1 1 2)", "terminations": ["MgSiSeS, with Cu2SeS at 0.17 Å beneath it as cut", "Cu2SeS, with MgSiSeS at 0.17 Å beneath it as cut"]}, "method": {"name": "r²SCAN on a slab, with HSE06 for the band edges that are marked so", "program": "dft", "known_error": "In our tests on ten faces, ionisation energies were on average 0.4 eV off in HSE06 and 0.8 in r²SCAN, and up to 1.1 and 1.7 too low (MgO), and seven faces' affinities 0.3 and 0.4 eV off on average, and up to 0.9 and 1.2; the surface energy is untested."}, "notes": ["The band edges are the crystal's own, and leave out the face's states in the gap, which either side may hold.", "The cut breaks 2.4 Cu–S (2.29 Å), 2.4 Cu–Se (2.43 Å), 1.2 Mg–S (2.48 Å), 1.2 Mg–Se (2.57 Å), 1.2 Si–S (2.16 Å) and 1.2 Si–Se (2.28 Å) bonds per nm², for the two new faces together.", "The slab's two sides differ, so its energy and stress are their means, and any pair of numbers is in the order of the terminations.", "The slab is bare and stoichiometric. A learned potential (PET-OMat) chose its cut and starting positions, from which r²SCAN relaxed it, with its middle held. A reconstruction may have been missed.", "The remaining notes are on the crystal's structure and ground state.", "r²SCAN puts Cu's and Ag's filled d levels too high, so such a compound's gap is typically 0.6 to 1.1 eV too narrow, and can close."], "structure": {"cell": {"a": 7.811, "b": 7.832, "c": 10.548}, "sites": [["Cu", "8b", 0.25, 0.25, 0], ["Mg", "4a", 0, 0, 0.2234], ["Si", "4a", 0, 0, 0.7328], ["Se", "8c", 0, 0.2318, 0.864], ["S", "8d", 0.2214, 0, 0.6101]], "relaxed_in": "r²SCAN", "starting_structure": "a calculated one from the Open Quantum Materials Database", "slab": {"atoms": 72, "thickness_A": 17.2, "surface_cell": {"a": 5.53, "b": 15.28, "gamma": 89.9}}}, "values": {"mean_surface_energy_J_per_m2": 0.55, "ionisation_energy_eV": [5.34, 5.49], "electron_affinity_eV": [3.67, 3.82], "ionisation_energy_hse06_eV": [5.98, 6.09], "electron_affinity_hse06_eV": [3.57, 3.68], "filled_surface_states_above_valence_top_eV": 0.24, "empty_surface_states_below_conduction_bottom_eV": 0.77, "mean_tensile_surface_stress_averaged_over_directions_N_per_m": 0.5, "outer_atoms_move_out_from_slab_middle_A": [{"S": -0.08, "Mg": -0.6, "Se": 0.43, "Si": -0.66}, {"Se": 0.07, "S": 0.27, "Cu": -0.6}]}, "ground_state": {"method": "r²SCAN", "program": "dft", "energy_above_hull_meV_per_atom": 25, "magnetic_order": "none"}, "run_times": {"this_property": ["The learned potential PET-OMat, first guess at the structure, which DFT may not use (8 atoms): 9 s on 4 vCPUs (Intel Xeon).", "The learned potential PET-OMat, screening and relaxations of candidate slabs, 3 runs (at most 128 atoms): from 47 s (1 face) to 3.3 min (13 faces) on 16 vCPUs, summing to 5.6 min.", "r²SCAN single point, 15 runs: from 16 s (32 atoms, 16 k-points, cell with vacuum) to 6.1 min (96 atoms, 30 k-points, cell with vacuum) on 16 vCPUs (AMD EPYC), summing to 20 min.", "r²SCAN single point, 7 runs: from 12 s (8 atoms, 80 k-points) to 43 s (24 atoms, 16 k-points, cell with vacuum) on 4 vCPUs (AMD EPYC), summing to 2.6 min.", "r²SCAN relaxation in a fixed cell, 6 runs (cell with vacuum): from 16 s (24 atoms, 9 k-points, 5 steps) to 2.0 min (72 atoms, 8 k-points, 7 steps) on 16 vCPUs (AMD EPYC), summing to 4.6 min.", "r²SCAN single point with band energies, 3 runs (cell with vacuum): from 71 s (32 atoms, 16 k-points, bands at 38 k-points) to 3.5 min (72 atoms, 12 k-points, bands at 22 k-points) on 16 vCPUs (AMD EPYC), summing to 6.1 min.", "r²SCAN single point with band energies (8 atoms, 4×4×4 k-mesh, bands at 1 k-point): 9 s on 4 vCPUs (AMD EPYC).", "HSE06 single point with band energies (8 atoms, 4×4×4 k-mesh, bands at 3 k-points): 23 s on 16 vCPUs (AMD EPYC).", "HSE06 single point, 3 runs (cell with vacuum): from 4.8 min (24 atoms, 9 k-points) to 41 min (48 atoms, 6 k-points) on 16 vCPUs (AMD EPYC), summing to 58 min.", "Together these used 25 vCPU-hours.", "These runs were for 4 cuts of its faces together."]}}